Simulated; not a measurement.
{"series": "dissociative adsorption, as the crystal changes (reaction: GeH₃Cl(g) → GeH₃* + Cl*; face: (001)-2×1; cover of the other sites: none; site: whichever two nearby dimer atoms give the lowest path)", "what_changes": "the crystal", "about": "These values are gathered from the members' own records, and the series may have further members that aren't given here. A pair of members is compared in the methods that have both. The methods disagree on it if two put it in opposite orders, each by more than any stated margin, and it's otherwise too close to tell if one is within that margin. Signs are counted likewise. A percentage is null where the mean size is within the margin. Agreement between methods doesn't show that they're right.", "quantities": [{"quantity": "the adsorption energy, in eV", "methods_and_checks": ["Plane-wave PAW DFT on slabs in the DFT code, with no zero-point terms. A learned potential proposed the structures, r²SCAN+rVV10 converged them, and any other method is a single point on those. This sort of step missed our check against measurements. Against 3 measured activation energies of hydrides' and HCl's sticking on Si(001) and Ge(001), with zero-point terms added and the lowest of our mechanisms for each, r²SCAN+rVV10 was off by 0.33 eV on average (98% of their mean size), and too low in each. On the same structures the error was 0.26 eV (77%) in HSE06-D3(BJ), 0.21 eV (62%) in rev-vdW-DF2, 0.19 eV (57%) in RPBE. An apparent activation energy of sticking is only a rough measure of the saddle's energy from the gas. RPBE has no dispersion term, so can put a state that dispersion binds, as it does a large adsorbed molecule, far too high. The methods' agreement is therefore also counted without it."], "members": [{"member": "Ge, at whichever two nearby dimer atoms give the lowest path (bare Ge and bare Ge)", "r²SCAN+rVV10": -0.62, "HSE06-D3(BJ)": -0.75, "rev-vdW-DF2": -0.54, "RPBE": 0.14}, {"member": "Si, at whichever two nearby dimer atoms give the lowest path (bare Si and bare Si)", "note": "Its own record lists a doubt.", "r²SCAN+rVV10": -0.7, "HSE06-D3(BJ)": -0.86, "rev-vdW-DF2": -0.67, "RPBE": 0.08}], "agreement": {"margin": 0.03, "all methods but RPBE": {"on_each_member's_sign": {"agree": 2, "disagree": 0}, "on_each_pair's_order": {"agree": 1, "disagree": 0}}, "all methods": {"on_each_member's_sign": {"agree": 0, "disagree": 2}, "on_each_pair's_order": {"agree": 1, "disagree": 0}}, "HSE06-D3(BJ) against r²SCAN+rVV10": {"on_each_member's_sign": {"agree": 2, "disagree": 0}, "on_each_pair's_order": {"agree": 1, "disagree": 0}, "mean_difference": -0.145, "mean_absolute_difference_as_percent_of_the_mean_size": 22.0, "mean_absolute_difference_in_changes_between_members_as_percent_of_their_mean_size": 37.5}, "rev-vdW-DF2 against r²SCAN+rVV10": {"on_each_member's_sign": {"agree": 2, "disagree": 0}, "on_each_pair's_order": {"agree": 1, "disagree": 0}, "mean_difference": 0.055, "mean_absolute_difference_as_percent_of_the_mean_size": 8.3, "mean_absolute_difference_in_changes_between_members_as_percent_of_their_mean_size": 62.5}, "RPBE against r²SCAN+rVV10": {"on_each_member's_sign": {"agree": 0, "disagree": 2}, "on_each_pair's_order": {"agree": 1, "disagree": 0}, "mean_difference": 0.77, "mean_absolute_difference_as_percent_of_the_mean_size": 116.7, "mean_absolute_difference_in_changes_between_members_as_percent_of_their_mean_size": 25.0}}}, {"quantity": "the reaction energy, in eV", "methods_and_checks": ["Plane-wave PAW DFT on slabs in the DFT code, with no zero-point terms. A learned potential proposed the structures, r²SCAN+rVV10 converged them, and any other method is a single point on those. This sort of step missed our check against measurements. Against 3 measured activation energies of hydrides' and HCl's sticking on Si(001) and Ge(001), with zero-point terms added and the lowest of our mechanisms for each, r²SCAN+rVV10 was off by 0.33 eV on average (98% of their mean size), and too low in each. On the same structures the error was 0.26 eV (77%) in HSE06-D3(BJ), 0.21 eV (62%) in rev-vdW-DF2, 0.19 eV (57%) in RPBE. An apparent activation energy of sticking is only a rough measure of the saddle's energy from the gas. RPBE has no dispersion term, so can put a state that dispersion binds, as it does a large adsorbed molecule, far too high. The methods' agreement is therefore also counted without it."], "members": [{"member": "Ge, at whichever two nearby dimer atoms give the lowest path (bare Ge and bare Ge)", "r²SCAN+rVV10": -1.9, "HSE06-D3(BJ)": -1.99, "rev-vdW-DF2": -1.58, "RPBE": -1.11}, {"member": "Si, at whichever two nearby dimer atoms give the lowest path (bare Si and bare Si)", "note": "Its own record lists a doubt.", "r²SCAN+rVV10": -2.73, "HSE06-D3(BJ)": -2.81, "rev-vdW-DF2": -2.51, "RPBE": -1.99}], "agreement": {"margin": 0.03, "all methods but RPBE": {"on_each_member's_sign": {"agree": 2, "disagree": 0}, "on_each_pair's_order": {"agree": 1, "disagree": 0}}, "all methods": {"on_each_member's_sign": {"agree": 2, "disagree": 0}, "on_each_pair's_order": {"agree": 1, "disagree": 0}}, "HSE06-D3(BJ) against r²SCAN+rVV10": {"on_each_member's_sign": {"agree": 2, "disagree": 0}, "on_each_pair's_order": {"agree": 1, "disagree": 0}, "mean_difference": -0.085, "mean_absolute_difference_as_percent_of_the_mean_size": 3.7, "mean_absolute_difference_in_changes_between_members_as_percent_of_their_mean_size": 1.2}, "rev-vdW-DF2 against r²SCAN+rVV10": {"on_each_member's_sign": {"agree": 2, "disagree": 0}, "on_each_pair's_order": {"agree": 1, "disagree": 0}, "mean_difference": 0.27, "mean_absolute_difference_as_percent_of_the_mean_size": 11.7, "mean_absolute_difference_in_changes_between_members_as_percent_of_their_mean_size": 12.0}, "RPBE against r²SCAN+rVV10": {"on_each_member's_sign": {"agree": 2, "disagree": 0}, "on_each_pair's_order": {"agree": 1, "disagree": 0}, "mean_difference": 0.765, "mean_absolute_difference_as_percent_of_the_mean_size": 33.0, "mean_absolute_difference_in_changes_between_members_as_percent_of_their_mean_size": 6.0}}}]}